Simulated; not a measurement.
{"formula": "SrAcCrO4", "space_group": "I4mm", "property": "band gap", "method": {"name": "HSE06, without phonons or spin–orbit coupling, but for the values that name the coupling", "program": "dft", "known_error": "In our tests on 44 magnetic insulators of 3d metals, HSE06 missed the measured gap, mostly an edge of absorption, by 0.7 eV on average, and was usually too wide."}, "notes": ["Whether the gap is direct is judged in the zone of the magnetic cell, which is twice as large as the crystal's primitive cell and folds its bands.", "Excitations within a partly filled d shell can absorb light far below this gap.", "That is with the moments along c, and is only an estimate, since a magnet's band edges may be other states in the two methods.", "The remaining notes are on the crystal's structure and ground state.", "r²SCAN+U can choose the wrong magnetic order, or give one to a crystal that really has none."], "structure": {"cell": {"a": 3.908, "c": 12.706}, "sites": [["Sr", "2a", 0, 0, 0], ["Cr", "2a", 0, 0, 0.3661], ["Ac", "2a", 0, 0, 0.7189], ["O", "2a", 0, 0, 0.1982], ["O", "2a", 0, 0, 0.5247], ["O", "4b", 0, 0.5, 0.3591]], "relaxed_in": "r²SCAN+U (U = 1 eV on Cr)", "starting_structure": "a calculated one, made by putting other elements into a structure from the Materials Project or the Crystallography Open Database and relaxing it with the learned potential PET-OMat"}, "values": {"band_gap_eV": 3.89, "gap_type": "indirect", "least_direct_gap_eV": 4.04, "band_gap_with_spin_orbit_eV": 3.91, "sizes_of_the_largest_moments_within_atomic_spheres_μB": {"Cr": 2.39}}, "ground_state": {"method": "r²SCAN+U", "program": "dft", "energy_above_hull_meV_per_atom": 0, "band_gap_eV": 2.73, "band_gap_with_spin_orbit_eV": 2.74, "magnetic_order": "antiferromagnetic"}, "notes_on_the_results": {"notes": ["The gap with spin–orbit coupling is HSE06's, plus the 0.02 eV that the coupling adds to the gap in r²SCAN+U on this structure."]}, "run_times": {"this_property": ["HSE06 single point with band energies (14 atoms, 36 k-points, bands at 5 k-points, spin-polarised): 36 s on 32 vCPUs (AMD EPYC)."]}}